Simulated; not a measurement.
{"material": "amorphous SiO₂/largely crystalline HfO₂ with an oxide layer of 75% Mo and 25% Ba", "family": "dipole layers between amorphous silica and largely crystalline hafnia", "design": {"dopant": "Mo", "codopant": "Ba", "share": 25}, "added_cations_1e14_per_cm2": {"Ba": 1.81, "Mo": 5.44}, "method": "Learned potentials made this structure. NEP89 quenched the two films, and PET-MAD relaxed them, and then, with every mass set to 25 u, melted the middle of the stack at 5000 K, held it at 3200 K for 4.5 ps, cooled it to 1400 K in 9 ps and then to 100 K, and relaxed it. r²SCAN at 500 eV (PAW, Γ point, dipole correction) then relaxed it for up to 12 steps, towards 0.12 eV/Å. Atoms tagged 0 stayed where the potentials put them, and those tagged 2 moved as one body. The undoped stacks' and crystalline oxides' values were calculated beforehand in the DFT code, with the same PAW files. A threshold shift is the vacuum step of a blank, which is the same stack with a layer of HfO₂, less this stack's.", "check_against_measurements": "This method missed its check: for six elements, differences between mean shifts were 0.32 V off, where 0.25 was allowed and predicting no change gives 0.44. That supports a large change's direction, and not its size. The other quantities are unchecked. No measured shift was compared for Ba. No measured shift was compared for Mo.", "limits": "There is no silicon channel, gate metal or fixed charge, and the layer was put at the interface by hand. The potentials have no explicit long-range electrostatics. PET-MAD's energies favour large dipoles more than r²SCAN's do, so it probably exaggerates differences between layers. The slab's free faces can set its gap. The melt's height is fixed by an assumed volume for each oxide, which the added thickness mostly repeats.", "note": "This is one small glass. Its step scatters from glass to glass by 0.6 to 1.2 V, depending on the layer, so only the mean of many is a prediction. A state's shares are as the DFT code divides it among the atoms, and another division would give other shares.", "zero_of_the_shifts": "The blank only adds HfO₂ to HfO₂, which should shift nothing, yet its vacuum step lies 0.26 ± 0.05 V from that of the stack with no layer, for an unknown cause. So the zero of these shifts is unsure by about that much, and those from the blank were mostly more negative than the measured ones.", "threshold_shift_of_all_cells_V": {"mean": -0.727, "standard_error": 0.089, "cells": 125, "mean_from_the_stack_with_no_layer": -0.458}, "r2SCAN": {"vacuum_step_hafnia_less_silica_eV": 0.303, "slab_gap_eV": 2.718, "highest_filled_state_shares": {"O": 0.95, "Si": 0.0, "Hf": 0.05, "Mo": 0.0, "Ba": 0.0}, "lowest_empty_state_shares": {"O": 0.41, "Si": 0.02, "Hf": 0.0, "Mo": 0.57, "Ba": 0.0}, "threshold_shift_V": -1.926, "largest_force_left_eV_per_angstrom": 0.563, "dopants": {"Ba": {"effective_coordination_number": 6.34, "oxygen_bond_angstrom": 2.726, "share_of_its_oxygens_on_Si": 0.0, "share_of_its_oxygens_on_Hf": 0.46}, "Mo": {"effective_coordination_number": 3.71, "oxygen_bond_angstrom": 1.772, "share_of_its_oxygens_on_Si": 0.21, "share_of_its_oxygens_on_Hf": 0.33}}, "Si_O_Si_bridges": 46, "oxygens_on_one_Si": 5, "O_O_bonds": 0}, "structure_from_the_learned_potentials": {"cell_angstrom": [10.5, 10.5, 30.0], "elements": "O Si O Si O O O Si Si Si Si O O O O O O O Si O O O O O O O O Si Si O O O Si Si Si Si O O O O O Si O Si Si O O Si O O O Si Si Si O O Si O O O O O O O O O O Si Si O O Si O O O O Hf O Hf O Hf O O O O O O O Hf O O O O Hf O Hf Hf Hf Hf Hf O O O O O O O O Hf Hf O O O O O O O O Hf Hf O O Hf O Hf O O Hf O Hf O Hf O O Hf O Hf O Hf Hf O Hf O O O O O O O Mo O Mo O O Ba O O Ba Mo O Mo O O O Mo O O O O O O Mo", "tags": "1110001101110111100011001101110100101100111100011110000000010000010000011221121111111212211212212211222212111121112221121222222221121121221211221111111111111111111111111111", "positions_angstrom": [[8.116, 2.499, 11.822], [9.569, 6.961, 14.201], [6.601, 2.421, 9.703], [8.991, 2.382, 6.138], [5.299, 9.043, 7.037], [9.316, 6.219, 5.052], [3.564, 9.763, 17.538], [9.334, 1.602, 11.13], [4.609, 7.704, 7.62], [1.743, 3.003, 10.709], [6.551, 2.694, 11.29], [1.917, 9.958, 9.789], [9.418, 9.768, 7.399], [0.206, 2.489, 11.019], [6.911, 5.518, 9.434], [2.447, 7.415, 10.593], [3.966, 5.445, 9.419], [3.86, 3.095, 7.925], [1.38, 1.75, 6.497], [6.755, 5.609, 5.044], [2.489, 3.579, 12.046], [4.591, 7.92, 9.201], [10.026, 8.776, 5.051], [5.055, 3.831, 5.785], [5.95, 4.166, 11.518], [8.825, 1.086, 9.683], [8.08, 2.36, 7.492], [3.922, 6.866, 10.215], [8.97, 6.722, 11.378], [0.806, 8.967, 11.931], [10.437, 7.407, 7.25], [5.458, 1.796, 12.09], [5.292, 5.45, 5.718], [2.692, 6.386, 6.069], [2.588, 0.741, 9.15], [8.342, 5.941, 8.678], [5.043, 6.583, 11.337], [9.38, 5.879, 9.987], [0.071, 2.704, 6.41], [8.96, 0.892, 5.433], [1.881, 4.011, 9.456], [1.358, 8.634, 10.457], [9.955, 6.486, 12.632], [9.749, 9.242, 12.325], [9.948, 10.167, 5.901], [8.339, 5.241, 7.237], [8.464, 3.611, 5.219], [7.55, 1.515, 8.75], [8.803, 8.363, 11.312], [9.496, 0.356, 12.152], [9.732, 5.306, 14.76], [4.161, 2.634, 6.403], [5.199, 0.071, 7.552], [8.218, 5.172, 5.618], [0.951, 0.298, 5.899], [2.693, 2.35, 5.731], [10.4, 7.28, 5.619], [2.547, 5.174, 7.162], [3.906, 0.121, 8.53], [0.082, 8.362, 9.51], [8.208, 7.57, 8.518], [5.4, 6.366, 7.085], [3.919, 6.022, 5.035], [6.625, 0.3, 8.26], [1.715, 1.569, 8.06], [2.763, 1.756, 10.404], [4.995, 1.237, 6.426], [9.597, 8.398, 8.249], [3.162, 4.442, 8.49], [3.12, 7.67, 6.963], [1.366, 6.71, 5.217], [6.336, 5.641, 10.966], [7.681, 1.016, 19.255], [1.814, 9.684, 24.961], [1.815, 6.186, 24.965], [2.55, 4.514, 19.317], [3.892, 4.458, 20.845], [1.812, 2.683, 24.962], [6.698, 9.786, 19.615], [0.082, 6.172, 21.3], [3.873, 0.857, 20.872], [2.778, 6.191, 21.15], [2.812, 2.649, 20.989], [5.35, 6.267, 21.287], [5.012, 7.686, 19.144], [4.219, 4.436, 22.952], [0.261, 3.644, 16.539], [9.468, 4.441, 22.951], [2.965, 7.934, 24.537], [5.371, 9.611, 21.224], [0.109, 9.702, 21.256], [9.472, 7.934, 22.952], [2.768, 9.67, 21.097], [2.961, 0.934, 24.534], [6.74, 0.936, 23.148], [1.298, 6.195, 19.612], [0.379, 9.684, 23.432], [5.63, 6.185, 23.436], [3.836, 7.91, 20.882], [9.145, 7.939, 20.848], [9.465, 0.94, 22.949], [1.494, 4.436, 23.147], [9.505, 9.688, 24.9], [9.503, 2.688, 24.902], [8.084, 6.138, 21.069], [9.507, 6.186, 24.907], [6.483, 6.267, 17.398], [7.586, 7.96, 19.422], [1.258, 9.631, 19.528], [9.214, 4.404, 20.818], [6.744, 4.437, 23.146], [2.655, 2.595, 17.54], [0.138, 2.682, 21.287], [0.223, 7.422, 15.351], [4.215, 0.935, 22.952], [7.066, 6.185, 24.965], [4.256, 9.686, 24.909], [0.081, 1.009, 19.308], [6.551, 2.755, 19.565], [8.211, 0.936, 24.533], [2.576, 0.844, 19.215], [4.256, 6.183, 24.905], [8.215, 7.935, 24.536], [1.499, 7.935, 23.146], [2.961, 4.433, 24.536], [7.063, 2.688, 24.963], [6.746, 7.934, 23.148], [5.626, 2.687, 23.435], [7.065, 9.684, 24.962], [9.231, 1.009, 20.801], [5.379, 2.546, 17.734], [5.627, 9.684, 23.436], [8.078, 2.698, 21.064], [8.117, 9.769, 21.066], [0.376, 2.686, 23.432], [1.464, 6.075, 17.493], [8.213, 4.436, 24.535], [1.49, 0.935, 23.145], [1.378, 2.718, 19.518], [0.378, 6.186, 23.436], [5.237, 4.552, 19.371], [6.627, 6.129, 19.646], [4.221, 7.941, 22.954], [4.253, 2.685, 24.904], [2.46, 7.92, 19.335], [7.448, 4.139, 15.867], [6.247, 9.346, 17.396], [4.349, 7.416, 16.141], [4.319, 3.378, 14.234], [3.967, 1.371, 17.587], [5.095, 0.691, 19.258], [3.831, 2.488, 12.874], [0.074, 4.377, 19.358], [4.169, 1.036, 15.942], [9.319, 2.557, 14.732], [0.081, 0.326, 15.094], [8.825, 9.364, 16.634], [4.12, 4.752, 16.781], [7.831, 5.791, 16.306], [2.054, 5.051, 15.058], [4.735, 8.466, 17.452], [2.983, 1.152, 13.417], [7.728, 4.398, 19.258], [5.349, 2.638, 21.216], [10.381, 9.322, 15.985], [0.943, 9.497, 17.384], [10.457, 7.916, 19.373], [7.538, 6.172, 11.874], [7.985, 6.952, 14.861], [9.44, 8.701, 13.814], [9.248, 5.91, 17.28], [0.692, 5.282, 16.081]]}, "structure_after_r2SCAN": {"cell_angstrom": [10.5, 10.5, 30.0], "elements": "O Si O Si O O O Si Si Si Si O O O O O O O Si O O O O O O O O Si Si O O O Si Si Si Si O O O O O Si O Si Si O O Si O O O Si Si Si O O Si O O O O O O O O O O Si Si O O Si O O O O Hf O Hf O Hf O O O O O O O Hf O O O O Hf O Hf Hf Hf Hf Hf O O O O O O O O Hf Hf O O O O O O O O Hf Hf O O Hf O Hf O O Hf O Hf O Hf O O Hf O Hf O Hf Hf O Hf O O O O O O O Mo O Mo O O Ba O O Ba Mo O Mo O O O Mo O O O O O O Mo", "tags": "1110001101110111100011001101110100101100111100011110000000010000010000011221121111111212211212212211222212111121112221121222222221121121221211221111111111111111111111111111", "positions_angstrom": [[8.125, 2.426, 11.815], [9.886, 6.789, 14.154], [6.644, 2.452, 9.676], [8.991, 2.382, 6.138], [5.299, 9.043, 7.037], [9.316, 6.219, 5.052], [4.098, 9.379, 17.28], [9.356, 1.548, 11.171], [4.609, 7.704, 7.62], [1.759, 2.968, 10.738], [6.59, 2.662, 11.276], [1.896, 9.918, 9.699], [9.418, 9.768, 7.399], [0.227, 2.433, 11.004], [6.925, 5.517, 9.447], [2.486, 7.391, 10.544], [4.0, 5.435, 9.394], [3.86, 3.095, 7.925], [1.38, 1.75, 6.497], [6.755, 5.609, 5.044], [2.536, 3.472, 12.081], [4.625, 7.906, 9.198], [10.026, 8.776, 5.051], [5.055, 3.831, 5.785], [6.003, 4.135, 11.547], [8.835, 1.041, 9.702], [8.08, 2.36, 7.492], [3.971, 6.841, 10.214], [9.045, 6.667, 11.375], [0.894, 8.955, 11.889], [10.437, 7.407, 7.25], [5.468, 1.709, 11.954], [5.292, 5.45, 5.718], [2.692, 6.386, 6.069], [2.58, 0.723, 9.139], [8.342, 5.941, 8.678], [5.096, 6.555, 11.328], [9.407, 5.858, 9.948], [0.071, 2.704, 6.41], [8.96, 0.892, 5.433], [1.912, 3.994, 9.488], [1.389, 8.598, 10.411], [10.122, 6.401, 12.538], [9.851, 9.176, 12.348], [9.948, 10.167, 5.901], [8.339, 5.241, 7.237], [8.464, 3.611, 5.219], [7.574, 1.501, 8.762], [8.869, 8.308, 11.361], [9.548, 0.289, 12.191], [10.138, 5.141, 14.634], [4.161, 2.634, 6.403], [5.199, 0.071, 7.552], [8.218, 5.172, 5.618], [0.951, 0.298, 5.899], [2.693, 2.35, 5.731], [10.4, 7.28, 5.619], [2.547, 5.174, 7.162], [3.906, 0.121, 8.53], [0.082, 8.323, 9.505], [8.208, 7.57, 8.518], [5.4, 6.366, 7.085], [3.919, 6.022, 5.035], [6.625, 0.3, 8.26], [1.715, 1.569, 8.06], [2.765, 1.711, 10.4], [4.995, 1.237, 6.426], [9.597, 8.398, 8.249], [3.162, 4.442, 8.49], [3.12, 7.67, 6.963], [1.366, 6.71, 5.217], [6.393, 5.607, 10.998], [8.338, 0.47, 19.1], [2.505, 9.15, 24.81], [2.506, 5.652, 24.814], [3.264, 3.969, 19.118], [4.577, 3.944, 20.698], [2.503, 2.15, 24.811], [7.365, 9.201, 19.471], [0.782, 5.632, 21.119], [4.581, 0.333, 20.718], [3.453, 5.687, 20.931], [3.51, 2.148, 20.87], [6.037, 5.738, 21.142], [5.824, 7.325, 19.124], [4.91, 3.902, 22.801], [0.916, 3.216, 16.13], [10.159, 3.908, 22.8], [3.656, 7.401, 24.386], [6.069, 9.122, 21.107], [0.8, 9.193, 21.092], [10.163, 7.4, 22.801], [3.46, 9.116, 20.927], [3.652, 0.401, 24.383], [7.43, 0.403, 22.997], [1.986, 5.665, 19.398], [1.07, 9.15, 23.281], [6.32, 5.652, 23.285], [4.538, 7.382, 20.747], [9.867, 7.406, 20.688], [10.156, 0.407, 22.798], [2.185, 3.902, 22.996], [10.196, 9.154, 24.749], [10.194, 2.155, 24.751], [8.782, 5.619, 20.922], [10.198, 5.652, 24.756], [7.043, 5.727, 17.314], [8.362, 7.426, 19.217], [1.981, 9.136, 19.389], [9.919, 3.88, 20.665], [7.434, 3.904, 22.995], [3.346, 2.001, 17.3], [0.832, 2.15, 21.125], [0.614, 7.242, 15.234], [4.906, 0.402, 22.801], [7.757, 5.652, 24.814], [4.947, 9.153, 24.758], [0.747, 0.493, 19.136], [7.256, 2.241, 19.447], [8.901, 0.403, 24.382], [3.248, 0.369, 19.123], [4.947, 5.65, 24.754], [8.906, 7.401, 24.385], [2.19, 7.402, 22.995], [3.652, 3.9, 24.385], [7.754, 2.154, 24.812], [7.437, 7.401, 22.997], [6.316, 2.153, 23.284], [7.756, 9.151, 24.811], [9.903, 0.465, 20.644], [6.111, 2.033, 17.617], [6.318, 9.151, 23.286], [8.775, 2.165, 20.918], [8.796, 9.221, 20.903], [1.067, 2.152, 23.282], [2.005, 5.571, 17.291], [8.904, 3.903, 24.384], [2.181, 0.401, 22.994], [2.08, 2.181, 19.41], [1.069, 5.653, 23.285], [5.941, 4.03, 19.251], [7.331, 5.616, 19.509], [4.912, 7.408, 22.804], [4.944, 2.152, 24.753], [3.283, 7.414, 19.016], [7.923, 3.76, 15.598], [6.738, 8.739, 17.18], [4.766, 6.883, 16.177], [4.442, 3.09, 14.23], [4.711, 0.853, 17.36], [5.744, 0.077, 19.053], [3.879, 2.314, 12.834], [0.776, 3.848, 19.189], [5.049, 0.585, 15.722], [9.483, 1.626, 15.499], [0.993, -0.089, 14.896], [9.481, 9.634, 16.453], [4.639, 4.265, 16.723], [8.363, 5.365, 16.15], [2.489, 4.96, 14.738], [5.18, 7.985, 17.422], [3.086, 0.934, 13.331], [8.431, 3.868, 19.116], [6.035, 2.071, 21.056], [10.994, 9.074, 15.866], [1.536, 9.059, 17.269], [11.236, 7.398, 19.246], [7.619, 6.119, 11.887], [8.356, 6.722, 14.864], [9.694, 8.574, 13.835], [9.781, 5.381, 17.142], [1.177, 4.921, 15.82]]}, "run_times": ["melt and quench of 2 cells with the learned potential PET-MAD, 64 runs (172 atoms): 2,215 to 5,011 s each on 4 vCPUs (AMD EPYC, Intel Xeon).", "r²SCAN relaxation, 128 runs (172 atoms): 112 to 2,247 s each on 16 vCPUs (AMD EPYC, Intel Xeon).", "HSE06 single point, 4 runs (172 atoms): 556 to 752 s each on 16 vCPUs (AMD EPYC, Intel Xeon)."]}